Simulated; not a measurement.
{"formula": "La3Cu7Zn2", "space_group": "R-3m", "property": "relaxed structure and formation energy", "method": {"name": "r²SCAN", "program": "dft", "known_error": "On alloys and other crystals with few anions or none in our tests, it missed measured formation enthalpies by 0.05 eV per atom and volumes by 1.5% on average. Its competing phases and elements may have used any of our builds. Put on one zero, their energies agreed within 0.13 meV per atom in nine of ten, but about one magnetic run in fifty ended in another state."}, "notes": ["A learned potential took the relaxation's first steps, and DFT finished it. No distortion of lower symmetry was looked for, except any that an order of spins or orbitals brings, so the crystal may be unstable against one.", "The hull is built from a list of measured and predicted phases of these elements, in the same method. Most of those were relaxed by a learned potential and then loosely by DFT, which in a few left the potential's cell as it was.", "In our tests the cohesive energies of 22 transition metals missed by 0.4 eV per atom on average, and a compound carries its elements' errors in proportion.", "The states at the Fermi level are averaged over about 0.1 eV.", "A label such as La1 counts that element's sites, in the structure's order.", "The formation energy is relative to double hcp La, fcc Cu and hcp Zn.", "Our list of phases has no other structure of this formula, so none was compared."], "structure": {"cell": {"a": 5.432, "c": 24.583}, "sites": [["La", "3a", 0, 0, 0], ["La", "6c", 0, 0, 0.1504], ["Cu", "3b", 0, 0, 0.5], ["Cu", "18h", 0.1567, 0.8433, 0.4133], ["Zn", "6c", 0, 0, 0.3278]], "relaxed_in": "r²SCAN", "before_relaxation": {"source": "a calculated one from the Alexandria database", "space_group": "R-3m", "cell": {"a": 5.431, "c": 25.126}, "sites": [["La", "3a", 0, 0, 0], ["La", "6c", 0, 0, 0.148], ["Cu", "3b", 0, 0, 0.5], ["Cu", "18h", 0.1604, 0.8396, 0.4141], ["Zn", "6c", 0, 0, 0.3295]]}}, "values": {"formation_energy_eV_per_atom": -0.164, "energy_above_hull_meV_per_atom": 61, "cohesive_energy_eV_per_atom": 3.66, "band_gap_eV": 0.0, "states_at_fermi_level_per_eV_per_atom": 0.61, "unenhanced_sommerfeld_coefficient_mJ_per_K2_per_mol_of_atoms": 1.43, "density_g_per_cm3": 7.87, "volume_Å3_per_atom": 17.45, "magnetic_order": "none", "dimensions_of_bonding": 3, "is_polar": false, "nearest_neighbours_Å": {"Cu–Zn": 2.47, "Cu–Cu": 2.55, "La–Cu": 3.03, "La–Zn": 3.14}, "neighbours": {"La1": "6 Zn at 3.14 Å, 12 Cu at 3.35 Å and 2 La at 3.70 Å", "La2": "12 Cu (3 at 3.03, 3 at 3.16 and 6 at 3.22 Å) and 4 La (3 at 3.24 and 1 at 3.70 Å)", "Cu1": "6 Cu at 2.59 Å and 6 La at 3.16 Å [icosahedron]", "Cu2": "2 Zn at 2.47 and 2.57 Å, 5 Cu (2 at 2.55, 1 at 2.59 and 2 at 2.88 Å) and 5 La (1 at 3.03, 2 at 3.22 and 2 at 3.35 Å) [icosahedron]", "Zn": "6 Cu (3 at 2.47 and 3 at 2.57 Å), 3 La at 3.14 Å and 3 Zn at 3.15 Å"}, "lowest_mixture_of_other_formulas": [{"formula": "LaCu2", "space_group": "P6/mmm", "share_of_atoms": 0.518, "formation_energy_eV_per_atom": -0.195, "structure_is_from": "the Materials Project"}, {"formula": "La2Cu5Zn5", "space_group": "Pmmm", "share_of_atoms": 0.357, "formation_energy_eV_per_atom": -0.285, "structure_is_from": "Alexandria"}, {"formula": "LaCu5Zn", "space_group": "Pnma", "share_of_atoms": 0.125, "formation_energy_eV_per_atom": -0.18, "structure_is_from": "Alexandria"}], "energy_above_that_mixture_meV_per_atom": 61}, "notes_on_the_results": {"notes": ["No lower state came from starting with parallel or opposed spins."]}, "run_times": {"relaxation_and_ground_state": ["The learned potential PET-MAD, first guess at the structure, which DFT may not use (12 atoms): 8 s on 4 vCPUs (AMD EPYC).", "r²SCAN single point, 9 runs (12 atoms): from 16 s (196 k-points, light settings) to 36 s (500 k-points) on 4 vCPUs (Intel Xeon), summing to 3.5 min.", "r²SCAN single point, 3 runs (24 atoms, spin-polarised, light settings): from 19 s (98 k-points) to 45 s (100 k-points) on 16 vCPUs (Intel Xeon), summing to 99 s.", "r²SCAN relaxation (12 atoms, 196 k-points, 6 steps): 14 s on 16 vCPUs (Intel Xeon).", "r²SCAN single point with band energies (12 atoms, 196 k-points, bands at 150 k-points): 24 s on 16 vCPUs (Intel Xeon).", "Together these used 51 vCPU-minutes."]}}